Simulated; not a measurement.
{"formula": "Cr2GeC", "space_group": "P6_3/mmc", "property": "the elastic constants, and the bulk, shear and Young's moduli", "method": {"name": "small strains, starting from the crystal as relaxed in optB86b-vdW", "program": "VASP 6.6.1", "run_in": "optB86b-vdW", "as_run": ["VASP strained the relaxed crystal, in optB86b-vdW."], "in_general": "The cell is strained slightly along each independent direction, its atoms are relaxed, and the elastic constants are read from the stresses, in the ground state's own method and magnetic order. The moduli are Hill's means for a dense polycrystal at 0 K. They say how a perfect crystal gives at first, and nothing of when it yields or breaks. Our DFT code, VASP or ABINIT gives the forces and stresses, and our own scripts fit the constants to them. Outside our DFT code they also relax the atoms, and they correct VASP's stress for its cutoff."}, "notes": ["VASP strained the relaxed crystal, in optB86b-vdW."], "structure": {"cell": {"a": 2.933, "c": 11.906}, "sites": [["Cr", "4f", "1/3", "2/3", 0.5862], ["Ge", "2c", "1/3", "2/3", 0.25], ["C", "2a", 0, 0, 0]], "relaxed_in": "optB86b-vdW", "starting_structure": "a calculated one from the Materials Project"}, "values": {"bulk_modulus_in_GPa": 195, "shear_modulus_in_GPa": 91, "Young's_modulus_in_GPa": 237}, "notes_on_the_results": {"notes": ["Elastic constants in GPa (atoms relaxed under strains of about 2%, x along a and y in the plane of a and b, averaged over magnetic domains): C₁₁ = 295, C₁₂ = 136, C₁₃ = 138, C₃₃ = 345, C₄₄ = 103.", "A polycrystal, by Hill's mean: bulk modulus 195 GPa, shear modulus 91.4 GPa, Young's modulus 237 GPa, Poisson's ratio 0.30."]}, "run_times": {"this_calculation": ["The learned potential PET-OMat, finite-difference Hessian to precondition DFT's relaxation, 7 runs (16 atoms): 9 to 10 s each on 4 vCPUs (Intel Xeon), summing to 68 s.", "VASP, optB86b-vdW relaxation in a fixed cell for the elastic constants, 7 runs (16 atoms, 1,100 k-points, spin-polarised): from 24 min (2 steps) to 1.9 h (3 steps) on 32 vCPUs, summing to 9.9 h.", "Together these used 316 vCPU-hours."]}}